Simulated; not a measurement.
{"series": "Core levels after adsorption of chlorinating gases on bare monoclinic HfO₂(-111)", "what_changes": "the gas", "about": "These values are gathered from the members' own records, and the series may have further members that aren't given here. A pair of members is compared in the methods that have both. The methods disagree on it if two put it in opposite orders, each by more than any stated margin, and it's otherwise too close to tell if one is within that margin. Signs are counted likewise. A percentage is null where the mean size is within the margin. Agreement between methods doesn't show that they're right.", "quantities": [{"quantity": "Cl 2p3/2 binding energy from the clean face's vacuum level, in eV", "methods_and_checks": ["Plane-wave PAW DFT in VASP 6.6.1, as the difference of total energies with and without a core hole, corrected on a surface for the hole's periodic images. Each functional takes the same structure, which r²SCAN+rVV10 in our DFT code relaxed, mostly from a learned potential's proposal. Each element's binding energies are tied to one measured line, so the functionals' agreement on their size shows little, and it's their changes between members that test them. The runs have a frozen core, and on our test molecules r²SCAN's 2p shifts of Al, Si, P and S were on average 6 to 7% larger than all-electron PySCF's, by up to 0.6 eV, and some metals' were off by as large a share or more. A small shift whose initial- and final-state parts nearly cancel can be off by a larger one. A member with unlike atoms of an element gives the sort that its note names. Unless the quantity names an element, that atom can be of another element from one member to the next, as the one that binds comes first. Outside metals each face has its own zero, its vacuum level, so a change of binding energy between faces includes that of their potentials, and spectra wouldn't show it as it stands. Members can differ in their site and coverage, and their own records have the known errors."], "members": [{"member": "Cl2", "note": "2p3/2 of Cl in Cl2, bonded to Cl, and to Hf of the surface; its own record has a doubt; its sort is unchecked against measurements. Its energy was slow to settle, probably as electrons drifted into a level that the hole pulls down, so every functional's value may include some or all of that transfer.", "r²SCAN": 206.32, "HSE06": 206.71, "PBEsol": 206.29}, {"member": "BCl3", "note": "2p3/2 of Cl in BCl3, bonded to B, and to Hf of the surface; its sort is unchecked against measurements", "r²SCAN": 204.19, "HSE06": 204.2, "PBEsol": 204.21}], "agreement": {"margin": 0.1, "all methods": {"on_each_member's_sign": {"agree": 2, "disagree": 0}, "on_each_pair's_order": {"agree": 1, "disagree": 0}}, "HSE06 against r²SCAN": {"on_each_member's_sign": {"agree": 2, "disagree": 0}, "on_each_pair's_order": {"agree": 1, "disagree": 0}, "mean_difference": 0.2, "mean_absolute_difference_as_percent_of_the_mean_size": 0.1, "mean_absolute_difference_in_changes_between_members_as_percent_of_their_mean_size": 17.8}, "PBEsol against r²SCAN": {"on_each_member's_sign": {"agree": 2, "disagree": 0}, "on_each_pair's_order": {"agree": 1, "disagree": 0}, "mean_difference": -0.005, "mean_absolute_difference_as_percent_of_the_mean_size": 0.0, "mean_absolute_difference_in_changes_between_members_as_percent_of_their_mean_size": 2.3}}}, {"quantity": "shift of the named atom's line from the free molecule's, in eV", "methods_and_checks": ["Plane-wave PAW DFT in VASP 6.6.1, as the difference of total energies with and without a core hole, corrected on a surface for the hole's periodic images. Each functional takes the same structure, which r²SCAN+rVV10 in our DFT code relaxed, mostly from a learned potential's proposal. Each element's binding energies are tied to one measured line, so the functionals' agreement on their size shows little, and it's their changes between members that test them. The runs have a frozen core, and on our test molecules r²SCAN's 2p shifts of Al, Si, P and S were on average 6 to 7% larger than all-electron PySCF's, by up to 0.6 eV, and some metals' were off by as large a share or more. A small shift whose initial- and final-state parts nearly cancel can be off by a larger one. A member with unlike atoms of an element gives the sort that its note names. Unless the quantity names an element, that atom can be of another element from one member to the next, as the one that binds comes first. Outside metals each face has its own zero, its vacuum level, so a change of binding energy between faces includes that of their potentials, and spectra wouldn't show it as it stands. Members can differ in their site and coverage, and their own records have the known errors."], "members": [{"member": "Cl2", "note": "2p3/2 of Cl in Cl2, bonded to Cl, and to Hf of the surface; counted from free Cl2's Cl bonded to Cl; its own record has a doubt; its sort is unchecked against measurements. Its energy was slow to settle, probably as electrons drifted into a level that the hole pulls down, so every functional's value may include some or all of that transfer.", "r²SCAN": -1.6, "HSE06": -1.19, "PBEsol": -1.61}, {"member": "BCl3", "note": "1s of B in BCl3, bonded to 3 Cl, and to O of the surface; counted from free BCl3's B bonded to 3 Cl; its sort is unchecked against measurements", "r²SCAN": -2.09, "HSE06": -2.11, "PBEsol": -2.09}], "agreement": {"margin": 0.1, "all methods": {"on_each_member's_sign": {"agree": 2, "disagree": 0}, "on_each_pair's_order": {"agree": 1, "disagree": 0}}, "HSE06 against r²SCAN": {"on_each_member's_sign": {"agree": 2, "disagree": 0}, "on_each_pair's_order": {"agree": 1, "disagree": 0}, "mean_difference": 0.195, "mean_absolute_difference_as_percent_of_the_mean_size": 11.7, "mean_absolute_difference_in_changes_between_members_as_percent_of_their_mean_size": 87.8}, "PBEsol against r²SCAN": {"on_each_member's_sign": {"agree": 2, "disagree": 0}, "on_each_pair's_order": {"agree": 1, "disagree": 0}, "mean_difference": -0.005, "mean_absolute_difference_as_percent_of_the_mean_size": 0.3, "mean_absolute_difference_in_changes_between_members_as_percent_of_their_mean_size": 2.0}}}, {"quantity": "shift from the substrate's own line, of a surface atom that the species has changed, in eV", "methods_and_checks": ["Plane-wave PAW DFT in VASP 6.6.1, as the difference of total energies with and without a core hole, corrected on a surface for the hole's periodic images. Each functional takes the same structure, which r²SCAN+rVV10 in our DFT code relaxed, mostly from a learned potential's proposal. Each element's binding energies are tied to one measured line, so the functionals' agreement on their size shows little, and it's their changes between members that test them. The runs have a frozen core, and on our test molecules r²SCAN's 2p shifts of Al, Si, P and S were on average 6 to 7% larger than all-electron PySCF's, by up to 0.6 eV, and some metals' were off by as large a share or more. A small shift whose initial- and final-state parts nearly cancel can be off by a larger one. A member with unlike atoms of an element gives the sort that its note names. Unless the quantity names an element, that atom can be of another element from one member to the next, as the one that binds comes first. Outside metals each face has its own zero, its vacuum level, so a change of binding energy between faces includes that of their potentials, and spectra wouldn't show it as it stands. Members can differ in their site and coverage, and their own records have the known errors."], "members": [{"member": "Cl2", "note": "4f7/2 of surface Hf bonded to 6 O, and to Cl of the species; its sort is unchecked against measurements", "r²SCAN": 0.06, "HSE06": 0.07, "PBEsol": 0.04}, {"member": "BCl3", "note": "4f7/2 of surface Hf bonded to 6 O, and to Cl of the species; its sort is unchecked against measurements", "r²SCAN": 0.13, "HSE06": 0.15, "PBEsol": 0.1}], "agreement": {"margin": 0.1, "all methods": {"on_each_member's_sign": {"agree": 0, "disagree": 0, "too_close_to_tell": 2}, "on_each_pair's_order": {"agree": 0, "disagree": 0, "too_close_to_tell": 1}}, "HSE06 against r²SCAN": {"on_each_member's_sign": {"agree": 1, "disagree": 0, "too_close_to_tell": 1}, "on_each_pair's_order": {"agree": 0, "disagree": 0, "too_close_to_tell": 1}, "mean_difference": 0.015, "mean_absolute_difference_as_percent_of_the_mean_size": null, "mean_absolute_difference_in_changes_between_members_as_percent_of_their_mean_size": null}, "PBEsol against r²SCAN": {"on_each_member's_sign": {"agree": 0, "disagree": 0, "too_close_to_tell": 2}, "on_each_pair's_order": {"agree": 0, "disagree": 0, "too_close_to_tell": 1}, "mean_difference": -0.025, "mean_absolute_difference_as_percent_of_the_mean_size": null, "mean_absolute_difference_in_changes_between_members_as_percent_of_their_mean_size": null}}}]}